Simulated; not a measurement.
{"series": "Ir(cod)(Cp)* → Ir(cod)* + (Cp)* (cod is 1,5-cyclooctadiene, C8H12) (Cp is cyclopentadienyl, C5H5) on Ir(211)", "what_changes": "the layer that covers the face", "about": "These values are gathered from the members' own records, and the series may have further members that aren't given here. A pair of members is compared in the methods that have both. The methods disagree on it if two put it in opposite orders, each by more than any stated margin, and it's otherwise too close to tell if one is within that margin. Signs are counted likewise. A percentage is null where the mean size is within the margin. Agreement between methods doesn't show that they're right.", "quantities": [{"quantity": "the top above the free molecule, in eV", "methods_and_checks": ["Plane-wave PAW DFT. rev-vdW-DF2 made the structures and vibrations, from starts that learned potentials proposed, and r²SCAN+rVV10, optB88-vdW and RPBE are single points on those structures. optB88-vdW is close kin to rev-vdW-DF2, so their agreement shows little. RPBE has no dispersion, so it binds large fragments too weakly, to the slab and to each other. A star marks what is adsorbed. Energies are electronic, with no zero-point energy unless they say so. PET-MAD ran with D3 dispersion. A covered cell keeps its whole layer, and no barrier to getting through that is counted. Against 15 barriers of small molecules on Ru, Rh, Ir and NiAl, derived from measurements (three are those of functionals that match molecular beams, one of them RPBE), the mean absolute error was 0.41 eV (46% of the mean size) in rev-vdW-DF2, 0.50 (55%) in r²SCAN+rVV10, 0.35 (39%) in optB88-vdW and 0.16 (18%) in RPBE. On average rev-vdW-DF2 put the 7 from the gas 0.56 eV (77%) too low, the 5 splittings on the surface 0.29 eV (31%) too low and the 3 recombinations 0.28 eV (22%) too high. In rev-vdW-DF2, 29 differences between them of over 0.2 eV (0.87 on average) were 58% off, and 86% had the right sign. So rev-vdW-DF2 missed our pass mark (0.2 eV and 25%, with differences under 50% off and 85% right in sign). RPBE met it. Trends between faces are barely tested. No measured case had a halogen, a precursor or a large ligand, or was on Mo or a silicide. That check is of clean faces. Among spectators only two values were checked, water's binding among O on Ru and CO's barrier to burning among O on Rh (with 0.44 of a layer, against the measured 0.5), and the mean absolute error was 0.18 eV (20% of the mean size) in rev-vdW-DF2, 0.33 (37%) in r²SCAN+rVV10, 0.18 (21%) in optB88-vdW and 0.27 (30%) in RPBE. These are too few for a pass."], "members": [{"note": "In DFT a rough band between a minimum of the reactants and one of the products showed no saddle above both, so the top is the highest minimum on it.", "rev-vdW-DF2": -4.11, "r²SCAN+rVV10": -4.78, "optB88-vdW": -3.93, "RPBE": -0.99}, {"note": "The saddle's mode hardly changes the reacting Ir–C distance, so it's mainly another motion, such as a turn, a slide or an approach to the slab. Its own record lists doubts.", "r²SCAN+rVV10": -0.88, "optB88-vdW": -0.68, "RPBE": 1.71}, {"note": "The reactants are still whole on both sides of this saddle, so it only changes how they're bound. Its own record lists doubts.", "rev-vdW-DF2": -0.58, "r²SCAN+rVV10": -1.01, "optB88-vdW": -0.75, "RPBE": 1.81}, {"note": "The reactants are still whole on both sides of this saddle, so it only changes how they're bound. Its own record lists doubts.", "rev-vdW-DF2": -1.01, "r²SCAN+rVV10": -1.42, "optB88-vdW": -1.3, "RPBE": 1.01}]}]}